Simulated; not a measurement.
{"formula": "Ti4MoFe3", "space_group": "P4/mmm", "property": "optical response and colour of a metal", "method": {"name": "r²SCAN", "program": "dft", "known_error": "In our tests on 21 metals, its reflectance near 633 nm missed the measured one by 4 percentage points in the median, but by 19 to 28 in copper, TiN and AuAl₂, and in an earlier test by 38 in VN."}, "notes": ["The spectrum is that of independent particles, without local fields or spin–orbit coupling. The free electrons' damping isn't calculated, but taken as 0.1 eV. The transitions between bands are smeared by 0.1 eV, and their lifetimes, which would smooth peaks and dips, are left out.", "A reflectance is a flat surface's at normal incidence, and the colour is that of its mirror reflection in daylight. They and ε are means over polarisations. The film is free-standing and has that mean ε, and the sunlight is AM1.5G. The sphere is far smaller than the wavelength, and a value for a range is a mean over photon energy. The dip is the lowest clear local minimum from 390 to 750 nm, and its place is only rough.", "The lowest plasmon is taken as the first energy at which ε₁ rises through zero with an ε₂ under 2, or under 5 if that zero is sharp. The strongest peak of energy loss can lie far higher. Over 8 eV ε₁ often grazes zero, so the plasmon can be many eV wide, and another zero could have counted. Its energy hasn't been tested against measurement.", "The remaining notes are on the crystal's structure and ground state.", "r²SCAN puts the magnetic metals Cr, Fe and Co too low in energy beside many of their compounds, so one that has been made can seem unstable, most of all where that element is among its competing phases."], "structure": {"cell": {"a": 2.977, "c": 12.161}, "sites": [["Ti", "2g", 0, 0, 0.1385], ["Ti", "2g", 0, 0, 0.3796], ["Mo", "1c", 0.5, 0.5, 0], ["Fe", "1d", 0.5, 0.5, 0.5], ["Fe", "2h", 0.5, 0.5, 0.2605]], "relaxed_in": "r²SCAN", "starting_structure": "a calculated one from the Alexandria database"}, "values": {"unscreened_plasma_energy_of_free_electrons_eV": 4.53, "least_unscreened_plasma_energy_over_polarisations_eV": 3.1, "polarisation_of_plasmon_and_onset": "across c", "lowest_plasmon_eV": 10.38, "interband_onset_eV": null, "reflectance_percent": {"450 nm": 58, "550 nm": 59, "633 nm": 61, "650 nm": 60}, "permittivity_at_633_nm": {"ε1": 10, "ε2": 38}, "dip_in_reflectance": {"wavelength_nm": 480, "reflectance_percent": 57}, "interband_ε2": {"0.5 eV": 32, "0.75 eV": 32, "1 eV": 36, "1.25 eV": 30, "1.5 eV": 29, "2 eV": 38, "3 eV": 29, "5 eV": 11}, "colour_CIELAB": {"L*": 82, "a*": 2, "b*": 2, "C*": 2}, "sunlight_absorbed_by_an_opaque_piece_percent": 40, "daylight_through_a_10_nm_film_percent": 13, "width_of_hyperbolic_range_eV": 0.0, "absorption_of_a_small_sphere_in_water_um2_per_um3": {"400 to 700 nm": 8.2, "700 to 1350 nm": 3.6}, "mean_interband_ε2_from_800_to_2500_nm": 32}, "ground_state": {"method": "r²SCAN", "program": "dft", "energy_above_hull_meV_per_atom": 55, "magnetic_order": "none"}, "notes_on_the_results": {"notes": ["The free electrons' plasma energy is 4.53 eV (5.1 across c and 3.1 along c). The plasmon is given for light polarised across c, where the crystal conducts best. That polarisation's ε₁ first rises through zero at 0.80 eV, but with an ε₂ of 45 that is too damped to count as a plasmon. The lowest zero that is sharp, or has little loss, is the plasmon at 10.38 eV.", "Up to 8 eV, the mean ε₂ of the transitions between bands has local peaks of 38 at 2.0 eV and 26 at 4.2 eV. For light polarised across c, the ε₂ of the transitions between bands is already over 1 at 0.3 eV, the lowest energy that is looked at, so no onset is given. A clear window, in which it stays under 1 just above the plasmon, is looked for only where the plasmon lies under 5 eV.", "Between 0.5 and 5 eV, a small sphere of it in water absorbs with its most prominent peak at 3.72 eV, where its cross-section for each volume is 22 μm² per μm³ and ε is −1.4 + 17i for the polarisation that absorbs most. By 5 eV that cross-section has risen further, to 34. The sphere's plasmon needs ε₁ near −3.5 and a small ε₂.", "From 3.80 eV to 4.12 eV, ε₁ is negative for one polarisation and positive for another, and that is the widest of several such stretches. But to count as hyperbolic it has to be larger in size than ε₂ in both, and no such range is 0.05 eV wide. Within that stretch it comes nearest at 4.05 eV, where ε is −1.7 + 24i across c and 1.6 + 23i along c."]}, "run_times": {"this_property": ["r²SCAN single point with independent-particle optics (8 atoms, 600 k-points, 300-point k-mesh for the optics, 131 bands, k·p interpolation between the k-points): 78 s on 4 vCPUs (AMD EPYC)."]}}